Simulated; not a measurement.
{"step": "SiOC(CF3)(CHC(CF3)(O))* → hfac* + Si*", "abbreviations": {"hfac": "hexafluoroacetylacetonate, C5HO2F6"}, "face": "Rh(211)", "about": "Part of a network of reactions for the thermal atomic layer deposition of Rh on itself. The slab was cut from the crystal at rev-vdW-DF2's lattice (a = 3.811 Å), and is 8.4 Å thick, with its lowest 50% of atoms held. It has (111) terraces three atoms wide, between (100) steps. In rev-vdW-DF2's tests of this slab with Cl, CO and an adatom, a finer k-mesh than the energies' moved an energy of adsorption by up to 0.02 eV (1.3%), a wider cell (where the site was the same) by 0.006 eV (0.4%), and more held layers by 0.03 eV (1.7%), where the percentages are of those energies' mean size. The clean slab has no moment in rev-vdW-DF2, but r²SCAN+rVV10 has a magnetic state that is 2 meV an atom lower, which isn't used.", "method": "Plane-wave PAW DFT in our DFT code. rev-vdW-DF2 made the structures and vibrations, from starts that learned potentials proposed, and r²SCAN+rVV10, optB88-vdW and RPBE are single points on those structures. optB88-vdW is close kin to rev-vdW-DF2, so their agreement shows little, and RPBE has no dispersion, so it binds large fragments too weakly. A star marks what is adsorbed. Each fragment is alone in its cell on a clean face, where a film that grows is crowded and rough. Energies are electronic, with no zero-point energy unless they say so. The slab is Rh120, with its lowest 60 atoms held, in a cell of 1.78 nm² by 25 Å, with a dipole correction. Its k-mesh is 2×2 shifted for structures and 2×2 shifted for energies, which are extrapolated from a Gaussian smearing of 0.2 eV. Each energy had a search for lower electronic states. rev-vdW-DF2's also tested for a magnet, and the other methods have spin only where it found one. Wavenumbers are with the slab held still, so by the reduced mass the stretch of a bond to one of its atoms is too low, by up to about half where that atom is much the lighter. Reactants and products are each at their lowest found, and apart, from runs that aren't among those timed here. Atoms count as bonded within 1.22 times the sum of their covalent radii plus 0.1 Å, and hollows of different stacking aren't told apart.", "search": "The learned potential PET-MAD began 18 scans and 40 guesses with the bonds half made, and refined the lowest, which it also tried at 24 other places. Another learned potential climbed from 32 copies of the lowest tops. DFT tried 4 of the lowest paths, and a lower one may exist. Moves between sites and conformers are taken to be faster than the step. One calculator jumped between all these structures, which is the likely cause of any warning on its trajectory's energy.", "known_errors": ["Against 15 barriers of small molecules on Ru, Rh, Ir and NiAl, derived from measurements (three are those of functionals that match molecular beams, one of them RPBE), the mean absolute error was 0.41 eV (46% of the mean size) in rev-vdW-DF2, 0.50 (55%) in r²SCAN+rVV10, 0.35 (39%) in optB88-vdW and 0.16 (18%) in RPBE. On average rev-vdW-DF2 put the 7 from the gas 0.56 eV (77%) too low, the 5 splittings on the surface 0.29 eV (31%) too low and the 3 recombinations 0.28 eV (22%) too high. In rev-vdW-DF2, 29 differences between them of over 0.2 eV (0.87 on average) were 58% off, and 86% had the right sign. So rev-vdW-DF2 missed our pass mark (0.2 eV and 25%, with differences under 50% off and 85% right in sign). RPBE met it. Trends between faces are barely tested. No measured case had a halogen, a precursor or a large ligand, or was on Mo or a silicide.", "A random 162 steps were searched again on PET-MAD alone, about three times as hard and from another seed. In rev-vdW-DF2 its top was over 0.1 eV lower (about 14% of a typical barrier) in 24, and that much higher in 11. Only 10 of the lower ones were converged saddles that lead to the products, and those were at most 0.5 eV lower.", "As a test of the program alone, VASP made r²SCAN+rVV10 single points on the same structures for 1099 steps of smaller fragments without spin. Its barriers differed from our DFT code's by a mean 0.004 eV (0.6% of their mean size), and by at most 0.03."], "outcome": "The top is a saddle that was converged on DFT's forces, with a negative curvature along its mode. DFT relaxations from its two sides gave the structures before and after it. Those could stop at 0.05 eV/Å, so either may be a shelf and no true minimum.", "top_above_the_reactants_eV": {"rev-vdW-DF2": 1.13, "r²SCAN+rVV10": 1.19, "optB88-vdW": 1.16, "RPBE": 1.46, "range": "0.33 eV, 27% of their mean size (0.06 eV without RPBE)"}, "reaction_energy_eV": {"rev-vdW-DF2": 0.31, "r²SCAN+rVV10": 0.3, "optB88-vdW": 0.35, "RPBE": 0.58, "range": "0.28 eV, 73% of their mean size (0.05 eV without RPBE)", "signs": "agree"}, "rates": {"about": "By transition-state theory, at kT/h over the highest in free energy of the top and the two sides, with no tunnelling, diffusion or count of equivalent paths. Where two fragments meet, a constant is per site, and is to be multiplied by both coverages. The adsorbate's atoms vibrate harmonically on a rigid slab, with imaginary modes and those under 50 cm⁻¹ raised to that, which understates the entropy of what is loosely bound.", "°C": [200, 300, 400], "forward": {"rev-vdW-DF2_zero_point_change_to_the_top_eV": -0.04, "rev-vdW-DF2_prefactor_over_the_top_at_300_°C_per_s": "1.9e+12", "log10_rate_constant_per_s": {"rev-vdW-DF2": [0.7, 2.8, 4.2], "r²SCAN+rVV10": [0.0, 2.2, 3.7], "optB88-vdW": [0.3, 2.4, 3.9], "RPBE": [-2.8, -0.2, 1.7], "range": [3.5, 3.0, 2.5], "range_without_RPBE": [0.7, 0.6, 0.5]}}, "backward": {"rev-vdW-DF2_zero_point_change_to_the_top_eV": -0.03, "rev-vdW-DF2_prefactor_over_the_top_at_300_°C_per_s": "1.7e+12", "log10_rate_constant_per_s": {"rev-vdW-DF2": [3.8, 5.3, 6.3], "r²SCAN+rVV10": [3.0, 4.7, 5.8], "optB88-vdW": [3.8, 5.3, 6.3], "RPBE": [3.2, 4.8, 5.9], "range": [0.8, 0.6, 0.5], "range_without_RPBE": [0.8, 0.6, 0.5]}}}, "in_rev-vdW-DF2": {"apart": {"SiOC(CF3)(CHC(CF3)(O))*": "O to 1 Rh; C to 1 Rh (×3); Si to 5 Rh", "hfac*": "O to 2 Rh (×2); C to 1 Rh (×3)", "Si*": "Si to 5 Rh"}, "along_the_path": {"before": {"eV_against_the_top_on_the_structures_mesh": -1.05, "parting_O6–Si7_Å": 1.68, "bonded": "O to 1 Rh; C to 1 Rh (×3); Si to 5 Rh"}, "top": {"eV_against_the_top_on_the_structures_mesh": 0.0, "parting_O6–Si7_Å": 2.16, "bonded": "O to 2 Rh; C to 1 Rh (×3); O to 1 Rh; Si to 5 Rh"}, "after": {"eV_against_the_top_on_the_structures_mesh": -0.1, "parting_O6–Si7_Å": 2.91, "bonded": "O to 2 Rh; C to 1 Rh (×3); O to 1 Rh; Si to 5 Rh"}}, "at_the_top": {"bonds_to_the_slab_Å": {"O1–Rh(s)": [2.12, 2.26], "C2–Rh(s)": [2.1], "C3–Rh(s)": [2.16], "C5–Rh(s)": [2.24], "O6–Rh(s)": [2.13], "Si7–Rh(s)": [2.34, 2.38, 2.41, 2.44, 2.76]}, "own_bonds_Å": {"O1–C2": 1.39, "C2–C3": 1.49, "C3–C5": 1.43, "C5–O6": 1.37, "O6–Si7": 2.16, "C5–C8": 1.53, "C8–F9": 1.37, "C8–F10": 1.35, "C8–F11": 1.35, "C2–C12": 1.54, "C12–F13": 1.35, "C12–F14": 1.35, "C12–F15": 1.36}, "bader_charge_e": -0.36, "bader_charges_e": {"O1": -0.93, "C2": 0.47, "C3": -0.09, "C5": 0.53, "O6": -1.1, "Si7": 0.99, "C8": 1.73, "F9": -0.63, "F10": -0.61, "F11": -0.63, "C12": 1.73, "F13": -0.65, "F14": -0.65, "F15": -0.61}, "work_function_eV": {"clean": 5.14, "with_it": 5.36}, "d_band_centre_of_the_bonded_atoms_when_clean_eV": -1.75, "largest_move_of_a_slab_atom_Å": 0.25, "wavenumbers_cm-1": "16i 52 61 66 77 84 105 137 164 193 201 216 243 259 291 302 316 339 385 425 439 471 484 500 535 560 593 630 673 684 752 781 852 944 1000 1031 1056 1065 1103 1109 1187 1193 1221 1379 3006", "structure_Å": "O1 0.00 0.00 1.32; C2 -0.38 -1.34 1.39; C3 0.73 -2.21 1.86; H4 1.40 -1.73 2.60; C5 0.74 -3.64 1.86; O6 -0.23 -4.48 1.36; Si7 -2.15 -4.94 0.49; C8 1.54 -4.35 2.95; F9 2.04 -5.55 2.52; F10 0.75 -4.62 4.01; F11 2.59 -3.62 3.38; C12 -1.63 -1.40 2.28; F13 -2.14 -2.65 2.41; F14 -2.63 -0.59 1.85; F15 -1.31 -0.98 3.53; Rh(s) -0.78 0.81 -0.65; Rh(s) 1.66 -0.01 0.00; Rh(s) -0.32 -1.81 -0.66; Rh(s) 2.01 -2.79 0.22; Rh(s) 0.31 -4.52 -0.70; Rh(s) -2.13 -3.56 -1.40; Rh(s) -1.56 -6.29 -1.38; Rh(s) -4.34 -4.03 0.06; Rh(s) -3.77 -6.72 0.07"}}, "notes": ["Whatever has over nine atoms other than H is in a wider cell than the rest. Each energy is taken against its own cell's clean slab."], "run_times": ["a search for a fragment's poses with the learned potential PET-MAD (135 atoms): 1,378 s on 16 vCPUs (AMD EPYC).", "a search for a step's saddles with the learned potential PET-MAD (135 atoms): 2,704 s on 16 vCPUs (Intel Xeon).", "rev-vdW-DF2 search for a saddle and its ends in our DFT code, with the learned potential PET-MAD choosing the steps, 2 runs (135 atoms): 1,241 to 3,318 s each on 16 vCPUs (AMD EPYC, Intel Xeon).", "rev-vdW-DF2 relaxation of a slab in our DFT code (120 atoms): 124 s on 16 vCPUs (AMD EPYC).", "rev-vdW-DF2 single point on a slab in our DFT code, with a search for lower electronic states, 3 runs (120 to 135 atoms): 351 to 678 s each on 16 vCPUs (AMD EPYC, Intel Xeon).", "r²SCAN+rVV10 single point on a slab in our DFT code, with a search for lower electronic states, 2 runs (120 to 135 atoms): 295 to 393 s each on 16 vCPUs (AMD EPYC).", "optB88-vdW single point on a slab in our DFT code, with a search for lower electronic states, 2 runs (120 to 135 atoms): 85 to 132 s each on 16 vCPUs (AMD EPYC).", "RPBE single point on a slab in our DFT code, with a search for lower electronic states, 2 runs (120 to 135 atoms): 153 to 174 s each on 16 vCPUs (Intel Xeon).", "searches for saddles and their ends with a learned potential, and not DFT (135 atoms): 29 s on one shared H100.", "rev-vdW-DF2 force constants of an adsorbate by finite differences in our DFT code, 3 runs (135 atoms): 1,693 to 4,232 s each on 16 vCPUs (AMD EPYC, Intel Xeon)."]}